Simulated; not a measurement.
{"formula": "Tl2YInBr6", "space_group": "R3", "property": "spin–orbit splittings at the band edges", "method": {"name": "r²SCAN with spin–orbit coupling", "program": "dft", "known_error": "In our tests on 11 semiconductors with no atom heavier than tellurium, r²SCAN's split-off energies were typically 5% under the measured ones (in Carrier and Wei, arXiv:cond-mat/0403409), while its gaps are usually too narrow, and its spin splittings have had only one test against measurement (Sakano et al., arXiv:1205.3005)."}, "notes": ["The bands, and so the gap, were made self-consistent with spin–orbit coupling, with no atom moved.", "Coordinates of k are in the reciprocal axes of the conventional cell.", "The remaining notes are on the crystal's structure and ground state.", "The gap of a halide in r²SCAN+rVV10 is typically 25 to 35% too narrow, by our tests.", "With spin–orbit coupling a gap in r²SCAN+rVV10 is usually too narrow, so it needn't be nearer the real one than the gap without."], "caution": "The crystal's structure or ground state is in some doubt; see the notes after the results.", "structure": {"cell": {"a": 8.26, "c": 17.996}, "sites": [["Tl", "3a", 0, 0, 0], ["Tl", "3a", 0, 0, 0.4738], ["Y", "3a", 0, 0, 0.7107], ["In", "3a", 0, 0, 0.229], ["Br", "9b", 0.021, 0.4104, 0.4575], ["Br", "9b", 0.0734, 0.6777, 0.2807]], "relaxed_in": "r²SCAN+rVV10", "starting_structure": "a calculated one from the Alexandria database"}, "values": {"r²SCAN_gap_without_the_coupling_eV": 2.91, "r²SCAN_gap_with_the_coupling_eV": 2.69, "valence_top_at": "zone-boundary point k = (0, 0, 1.5)", "conduction_bottom_at": "near k = (0.33, −0.17, 1.44)", "valence_spin_splitting_meV": 0, "valence_spin_splitting_coefficient_α_eV_Å": "under 0.05", "conduction_spin_splitting_meV": 150}, "ground_state": {"method": "r²SCAN+rVV10", "program": "dft", "energy_above_hull_meV_per_atom": 63, "magnetic_order": "none"}, "notes_on_the_results": {"notes": ["Without the coupling, neither edge is a threefold level that lies clear of the other bands, so no split-off energy is given.", "Spins at the valence edge: the band's two branches lie within 1 meV of each other. Near the zone-boundary point k = (0, 0, 1.5) they have no splitting that is linear in k, or one with a coefficient under 0.05 eV Å. The fit gives about 0.044, which is too small to be resolved here.", "Spins at the conduction edge: the band's two branches lie 146 meV apart. The edge is a valley away from the k-points at which time reversal makes them meet, so it has no linear coefficient. Of such points the band comes nearest to the edge at the zone-boundary point k = (0, 0, 1.5), 97 meV higher, near which its branches part by 2αk, with α of 0.46 eV Å across [0 0 1] and 0.12 along it.", "The remaining notes are on the crystal's structure and ground state.", "The crystal's relaxation moved far from the starting structure."]}, "run_times": {"this_property": ["r²SCAN single point, 2 runs (10 atoms): 6 s (3×3×3 k-mesh) and 17 s (5×5×5 k-mesh) on 4 vCPUs (Intel Xeon).", "r²SCAN single point with band energies, 2 runs (10 atoms, 3×3×3 k-mesh): 16 s (bands at 18 k-points) and 25 s (bands at 48 k-points) on 4 vCPUs (Intel Xeon).", "r²SCAN+SOC single point with band energies (10 atoms, 3×3×3 k-mesh, with a search for the band edges over many further k-points): 37 s on 16 vCPUs (Intel Xeon).", "Together these used 14 vCPU-minutes."]}}